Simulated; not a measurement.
{"material": "amorphous La₀.₈Al₀.₂O₁.₅ on GaN", "family": "amorphous insulators on GaN and silicon carbide", "design": {"channel": "GaN", "host": "La", "guest": "Al", "share": 0.2, "nitrogen": 0}, "what": "one periodic stack of amorphous La₀.₈Al₀.₂O₁.₅ and GaN(0001), with two interfaces", "formula": "Al8Ga120La32H18N120O69", "method": "Quenched from the melt with the learned potential PET-MAD, and partly relaxed in r²SCAN with the channel's inner planes held. The barriers use this stack's line-up, HSE06 edges for the channel, and dielectric-dependent PBE0 edges for the vibrating glass. The channel is two mirrored halves, whose backs are capped with hydrogen and face each other across a gap.", "check_against_measurements": {"summary": "Barriers for holes were compared with 18 photoemission values from three groups, mostly of simple oxides on GaN. A change of insulator within one group's values was 0.63 eV off, against 1.03 eV for predicting no change, but among the metal oxides alone it was hardly better than predicting no change. Barriers for electrons failed the same check (1.6 eV off, no better than no change), and oxynitrides, the interface's own dipole and the other properties are unchecked.", "properties": {"barrier for holes": {"bar": "missed, with an error in a change of 0.63 eV, where 0.5 was allowed and predicting no change gives 1.03", "least_change_taken_as_resolved": "0.65 eV"}}, "failed": {"barrier for electrons": "an error in a change of 1.63 eV, against a bar of 0.50 and 1.60 for predicting no change"}}, "known_limit": "Against 12 measured cases on GaN and SiC, ten of this method's conduction edges were within about 0.8 eV, as often high as low. MgO's was about 3 eV too low, and that of an oxide of Al and Ti 1.5 eV too high. So a change in the barrier for electrons between insulators was no better than predicting none.", "caveats": ["By our own rule, a cell is partly crystallised if its cations' strongest Bragg peak is over half a perfect crystal's. Glassy ones have 0.15 to 0.4 of it, and some lie between.", "The hybrid's gaps of these glasses can miss those of real films by about 2 eV either way. Silica's is 9.9 eV against a measured 8.9 (Afanas'ev and Stesmans, 2000), and MgO's barriers on GaN are 2.3 eV for holes and 0.1 for electrons, against a measured 1.2 and 2.8 (Supardan and colleagues, 2019)."], "against_photoemission": "This very pair wasn't compared. In the check's La₂O₃ on GaN, the barrier for holes is 0.97 eV below one group's measured value. This design may miss by another amount.", "quench_ps": 13.8, "partly_crystallised": false, "strongest_bragg_peak_of_the_cations": 0.295, "barriers_ev": {"electrons": 1.768, "holes": 0.566}, "r2scan_gap_at_one_k_point_ev": 2.404, "largest_force_left_ev_angstrom": 0.229, "structure_from_learned_potential": {"lattice_angstrom": [[9.567, 5.524, 0.0], [-9.567, 5.524, 0.0], [0.0, 0.0, 47.382]], "sites_fractional": [["Ga", 0.995, 0.5116, 0.5917], ["Ga", 0.1679, 0.8377, 0.5919], ["Ga", 0.9937, 0.999, 0.5951], ["Ga", 0.1692, 0.3366, 0.5937], ["Ga", 0.3258, 0.6699, 0.593], ["Ga", 0.3297, 0.1634, 0.594], ["Ga", 0.5013, 0.5025, 0.5927], ["Ga", 0.6645, 0.8377, 0.5922], ["Ga", 0.5034, 0.005, 0.5931], ["Ga", 0.6627, 0.3316, 0.5823], ["Ga", 0.8303, 0.6697, 0.5828], ["Ga", 0.842, 0.1823, 0.5935], ["N", 0.1629, 0.6712, 0.5777], ["N", 0.336, 0.0034, 0.5787], ["N", 0.1633, 0.1652, 0.5801], ["N", 0.3356, 0.5043, 0.5797], ["N", 0.4963, 0.835, 0.579], ["N", 0.4952, 0.3327, 0.5784], ["N", 0.6638, 0.6703, 0.5777], ["N", 0.833, 0.0076, 0.5798], ["N", 0.6706, 0.1692, 0.5776], ["N", 0.827, 0.5009, 0.5759], ["N", 0.9984, 0.8364, 0.5783], ["N", 0.0062, 0.3468, 0.5792], ["Ga", 0.1671, 0.6675, 0.5371], ["Ga", 0.3344, 0.0009, 0.5377], ["Ga", 0.166, 0.1665, 0.5384], ["Ga", 0.3326, 0.5006, 0.5381], ["Ga", 0.4987, 0.8331, 0.5378], ["Ga", 0.4962, 0.3328, 0.5364], ["Ga", 0.6637, 0.6672, 0.5361], ["Ga", 0.834, 0.0012, 0.5382], ["Ga", 0.6672, 0.1635, 0.5362], ["Ga", 0.835, 0.5002, 0.5345], ["Ga", 0.003, 0.837, 0.5365], ["Ga", 0.0013, 0.3348, 0.5379], ["N", 0.0, 0.5, 0.5238], ["N", 0.1667, 0.8333, 0.5238], ["N", 0.0, 0.0, 0.5238], ["N", 0.1667, 0.3333, 0.5238], ["N", 0.3333, 0.6667, 0.5238], ["N", 0.3333, 0.1667, 0.5238], ["N", 0.5, 0.5, 0.5238], ["N", 0.6667, 0.8333, 0.5238], ["N", 0.5, 0.0, 0.5238], ["N", 0.6667, 0.3333, 0.5238], ["N", 0.8333, 0.6667, 0.5238], ["N", 0.8333, 0.1667, 0.5238], ["Ga", 0.0, 0.5, 0.4825], ["Ga", 0.1667, 0.8333, 0.4825], ["Ga", 0.0, 0.0, 0.4825], ["Ga", 0.1667, 0.3333, 0.4825], ["Ga", 0.3333, 0.6667, 0.4825], ["Ga", 0.3333, 0.1667, 0.4825], ["Ga", 0.5, 0.5, 0.4825], ["Ga", 0.6667, 0.8333, 0.4825], ["Ga", 0.5, 0.0, 0.4825], ["Ga", 0.6667, 0.3333, 0.4825], ["Ga", 0.8333, 0.6667, 0.4825], ["Ga", 0.8333, 0.1667, 0.4825], ["N", 0.1667, 0.6667, 0.469], ["N", 0.3333, 1.0, 0.469], ["N", 0.1667, 0.1667, 0.469], ["N", 0.3333, 0.5, 0.469], ["N", 0.5, 0.8333, 0.469], ["N", 0.5, 0.3333, 0.469], ["N", 0.6667, 0.6667, 0.469], ["N", 0.8333, 1.0, 0.469], ["N", 0.6667, 0.1667, 0.469], ["N", 0.8333, 0.5, 0.469], ["N", 0.0, 0.8333, 0.469], ["N", 1.0, 0.3333, 0.469], ["Ga", 0.1667, 0.6667, 0.4277], ["Ga", 0.3333, 1.0, 0.4277], ["Ga", 0.1667, 0.1667, 0.4277], ["Ga", 0.3333, 0.5, 0.4277], ["Ga", 0.5, 0.8333, 0.4277], ["Ga", 0.5, 0.3333, 0.4277], ["Ga", 0.6667, 0.6667, 0.4277], ["Ga", 0.8333, 1.0, 0.4277], ["Ga", 0.6667, 0.1667, 0.4277], ["Ga", 0.8333, 0.5, 0.4277], ["Ga", 0.0, 0.8333, 0.4277], ["Ga", 1.0, 0.3333, 0.4277], ["N", 0.0, 0.5, 0.4142], ["N", 0.1667, 0.8333, 0.4142], ["N", 0.0, 0.0, 0.4142], ["N", 0.1667, 0.3333, 0.4142], ["N", 0.3333, 0.6667, 0.4142], ["N", 0.3333, 0.1667, 0.4142], ["N", 0.5, 0.5, 0.4142], ["N", 0.6667, 0.8333, 0.4142], ["N", 0.5, 0.0, 0.4142], ["N", 0.6667, 0.3333, 0.4142], ["N", 0.8333, 0.6667, 0.4142], ["N", 0.8333, 0.1667, 0.4142], ["Ga", 0.0, 0.5, 0.3729], ["Ga", 0.1667, 0.8333, 0.3729], ["Ga", 0.0, 0.0, 0.3729], ["Ga", 0.1667, 0.3333, 0.3729], ["Ga", 0.3333, 0.6667, 0.3729], ["Ga", 0.3333, 0.1667, 0.3729], ["Ga", 0.5, 0.5, 0.3729], ["Ga", 0.6667, 0.8333, 0.3729], ["Ga", 0.5, 0.0, 0.3729], ["Ga", 0.6667, 0.3333, 0.3729], ["Ga", 0.8333, 0.6667, 0.3729], ["Ga", 0.8333, 0.1667, 0.3729], ["N", 0.1667, 0.6667, 0.3594], ["N", 0.3333, 1.0, 0.3594], ["N", 0.1667, 0.1667, 0.3594], ["N", 0.3333, 0.5, 0.3594], ["N", 0.5, 0.8333, 0.3594], ["N", 0.5, 0.3333, 0.3594], ["N", 0.6667, 0.6667, 0.3594], ["N", 0.8333, 1.0, 0.3594], ["N", 0.6667, 0.1667, 0.3594], ["N", 0.8333, 0.5, 0.3594], ["N", 0.0, 0.8333, 0.3594], ["N", 1.0, 0.3333, 0.3594], ["H", 0.3333, 1.0, 0.3379], ["H", 0.1667, 0.1667, 0.3379], ["H", 0.3333, 0.5, 0.3379], ["H", 0.5, 0.8333, 0.3379], ["H", 0.6667, 0.6667, 0.3379], ["H", 0.6667, 0.1667, 0.3379], ["H", 0.8333, 0.5, 0.3379], ["H", 0.0, 0.8333, 0.3379], ["H", 1.0, 0.3333, 0.3379], ["Ga", 0.0075, 0.4975, 0.9985], ["Ga", 0.1795, 0.8366, 1.0], ["Ga", 0.002, 0.9935, 0.0106], ["Ga", 0.1708, 0.3313, 0.0011], ["Ga", 0.3371, 0.6627, 0.0001], ["Ga", 0.3356, 0.1678, 0.9993], ["Ga", 0.5071, 0.4997, 0.003], ["Ga", 0.6737, 0.8287, 0.9994], ["Ga", 0.5106, 0.9959, 0.9993], ["Ga", 0.6608, 0.3239, 0.9975], ["Ga", 0.8389, 0.6617, 0.9995], ["Ga", 0.8388, 0.1652, 0.0], ["N", 0.1704, 0.665, 0.0132], ["N", 0.3446, 0.0046, 0.013], ["N", 0.1681, 0.1639, 0.0145], ["N", 0.3369, 0.4966, 0.0143], ["N", 0.5059, 0.8272, 0.0132], ["N", 0.5014, 0.3297, 0.0141], ["N", 0.6766, 0.667, 0.0146], ["N", 0.835, 0.9964, 0.0143], ["N", 0.6725, 0.1646, 0.0132], ["N", 0.8356, 0.4922, 0.0112], ["N", 0.0061, 0.8277, 0.0139], ["N", 0.0045, 0.3323, 0.0137], ["Ga", 0.1669, 0.6658, 0.0546], ["Ga", 0.3356, 0.0012, 0.0544], ["Ga", 0.1699, 0.1694, 0.0563], ["Ga", 0.334, 0.5003, 0.0553], ["Ga", 0.5004, 0.8326, 0.0546], ["Ga", 0.5008, 0.3325, 0.055], ["Ga", 0.6683, 0.6674, 0.0553], ["Ga", 0.8304, 0.9997, 0.0561], ["Ga", 0.6669, 0.1668, 0.0543], ["Ga", 0.8332, 0.4976, 0.0537], ["Ga", 0.0005, 0.829, 0.0561], ["Ga", 0.0003, 0.3337, 0.0548], ["N", 0.0, 0.5, 0.0683], ["N", 0.1667, 0.8333, 0.0683], ["N", 0.0, 0.0, 0.0683], ["N", 0.1667, 0.3333, 0.0683], ["N", 0.3333, 0.6667, 0.0683], ["N", 0.3333, 0.1667, 0.0683], ["N", 0.5, 0.5, 0.0683], ["N", 0.6667, 0.8333, 0.0683], ["N", 0.5, 0.0, 0.0683], ["N", 0.6667, 0.3333, 0.0683], ["N", 0.8333, 0.6667, 0.0683], ["N", 0.8333, 0.1667, 0.0683], ["Ga", 0.0, 0.5, 0.1096], ["Ga", 0.1667, 0.8333, 0.1096], ["Ga", 0.0, 0.0, 0.1096], ["Ga", 0.1667, 0.3333, 0.1096], ["Ga", 0.3333, 0.6667, 0.1096], ["Ga", 0.3333, 0.1667, 0.1096], ["Ga", 0.5, 0.5, 0.1096], ["Ga", 0.6667, 0.8333, 0.1096], ["Ga", 0.5, 0.0, 0.1096], ["Ga", 0.6667, 0.3333, 0.1096], ["Ga", 0.8333, 0.6667, 0.1096], ["Ga", 0.8333, 0.1667, 0.1096], ["N", 0.1667, 0.6667, 0.1231], ["N", 0.3333, 1.0, 0.1231], ["N", 0.1667, 0.1667, 0.1231], ["N", 0.3333, 0.5, 0.1231], ["N", 0.5, 0.8333, 0.1231], ["N", 0.5, 0.3333, 0.1231], ["N", 0.6667, 0.6667, 0.1231], ["N", 0.8333, 1.0, 0.1231], ["N", 0.6667, 0.1667, 0.1231], ["N", 0.8333, 0.5, 0.1231], ["N", 0.0, 0.8333, 0.1231], ["N", 1.0, 0.3333, 0.1231], ["Ga", 0.1667, 0.6667, 0.1644], ["Ga", 0.3333, 1.0, 0.1644], ["Ga", 0.1667, 0.1667, 0.1644], ["Ga", 0.3333, 0.5, 0.1644], ["Ga", 0.5, 0.8333, 0.1644], ["Ga", 0.5, 0.3333, 0.1644], ["Ga", 0.6667, 0.6667, 0.1644], ["Ga", 0.8333, 1.0, 0.1644], ["Ga", 0.6667, 0.1667, 0.1644], ["Ga", 0.8333, 0.5, 0.1644], ["Ga", 0.0, 0.8333, 0.1644], ["Ga", 1.0, 0.3333, 0.1644], ["N", 0.0, 0.5, 0.1779], ["N", 0.1667, 0.8333, 0.1779], ["N", 0.0, 0.0, 0.1779], ["N", 0.1667, 0.3333, 0.1779], ["N", 0.3333, 0.6667, 0.1779], ["N", 0.3333, 0.1667, 0.1779], ["N", 0.5, 0.5, 0.1779], ["N", 0.6667, 0.8333, 0.1779], ["N", 0.5, 0.0, 0.1779], ["N", 0.6667, 0.3333, 0.1779], ["N", 0.8333, 0.6667, 0.1779], ["N", 0.8333, 0.1667, 0.1779], ["Ga", 0.0, 0.5, 0.2193], ["Ga", 0.1667, 0.8333, 0.2193], ["Ga", 0.0, 0.0, 0.2193], ["Ga", 0.1667, 0.3333, 0.2193], ["Ga", 0.3333, 0.6667, 0.2193], ["Ga", 0.3333, 0.1667, 0.2193], ["Ga", 0.5, 0.5, 0.2193], ["Ga", 0.6667, 0.8333, 0.2193], ["Ga", 0.5, 0.0, 0.2193], ["Ga", 0.6667, 0.3333, 0.2193], ["Ga", 0.8333, 0.6667, 0.2193], ["Ga", 0.8333, 0.1667, 0.2193], ["N", 0.1667, 0.6667, 0.2328], ["N", 0.3333, 1.0, 0.2328], ["N", 0.1667, 0.1667, 0.2328], ["N", 0.3333, 0.5, 0.2328], ["N", 0.5, 0.8333, 0.2328], ["N", 0.5, 0.3333, 0.2328], ["N", 0.6667, 0.6667, 0.2328], ["N", 0.8333, 1.0, 0.2328], ["N", 0.6667, 0.1667, 0.2328], ["N", 0.8333, 0.5, 0.2328], ["N", 0.0, 0.8333, 0.2328], ["N", 1.0, 0.3333, 0.2328], ["H", 0.3333, 1.0, 0.2543], ["H", 0.1667, 0.1667, 0.2543], ["H", 0.3333, 0.5, 0.2543], ["H", 0.5, 0.8333, 0.2543], ["H", 0.6667, 0.6667, 0.2543], ["H", 0.6667, 0.1667, 0.2543], ["H", 0.8333, 0.5, 0.2543], ["H", 0.0, 0.8333, 0.2543], ["H", 1.0, 0.3333, 0.2543], ["La", 0.8267, 0.5881, 0.7835], ["La", 0.391, 0.4693, 0.7252], ["O", 0.6336, 0.324, 0.7767], ["La", 0.1079, 0.1917, 0.7741], ["O", 0.3395, 0.9646, 0.8436], ["La", 0.0748, 0.4588, 0.6544], ["O", 0.3522, 0.8546, 0.9091], ["O", 0.3285, 0.6364, 0.9612], ["O", 0.8877, 0.7721, 0.8579], ["La", 0.9599, 0.7311, 0.6566], ["O", 0.8773, 0.495, 0.9078], ["O", 0.6502, 0.4455, 0.8582], ["La", 0.8992, 0.5467, 0.8623], ["O", 0.3584, 0.188, 0.8971], ["O", 0.7921, 0.2073, 0.7379], ["O", 0.2916, 0.6641, 0.6312], ["O", 0.0568, 0.8297, 0.7869], ["O", 0.1043, 0.3257, 0.7375], ["O", 0.6113, 0.6194, 0.9145], ["O", 0.2932, 0.8279, 0.7434], ["O", 0.111, 0.73, 0.8785], ["La", 0.7239, 0.0232, 0.6559], ["O", 0.8572, 0.2228, 0.6314], ["O", 0.9522, 0.1666, 0.9025], ["La", 0.105, 0.8676, 0.7336], ["O", 0.4033, 0.6343, 0.7578], ["La", 0.0066, 0.0876, 0.9409], ["O", 0.5869, 0.8373, 0.88], ["O", 0.7016, 0.8182, 0.9604], ["O", 0.6544, 0.8271, 0.6305], ["La", 0.3635, 0.5414, 0.8043], ["La", 0.5084, 0.8005, 0.9303], ["La", 0.6409, 0.8272, 0.7774], ["O", 0.3628, 0.2945, 0.686], ["La", 0.5283, 0.206, 0.8613], ["O", 0.5393, 0.519, 0.965], ["La", 0.7574, 0.0611, 0.8695], ["O", 0.5188, 0.1498, 0.6931], ["O", 0.5362, 0.5028, 0.6305], ["Al", 0.9456, 0.253, 0.7178], ["O", 0.9239, 0.1129, 0.6952], ["Al", 0.8711, 0.9618, 0.7173], ["O", 0.1748, 0.3311, 0.9617], ["Al", 0.0578, 0.4696, 0.8191], ["O", 0.4742, 0.7816, 0.8153], ["O", 0.2656, 0.5286, 0.6893], ["Al", 0.6882, 0.6574, 0.9483], ["O", 0.0285, 0.4183, 0.8551], ["Al", 0.3837, 0.1722, 0.7102], ["O", 0.9655, 0.5766, 0.7457], ["La", 0.9444, 0.9055, 0.8177], ["O", 0.6242, 0.285, 0.9594], ["La", 0.3994, 0.3771, 0.9299], ["O", 0.0027, 0.0089, 0.7425], ["O", 0.68, 0.1533, 0.8372], ["O", 0.3778, 0.5095, 0.8532], ["O", 0.1733, 0.3351, 0.6326], ["Al", 0.1855, 0.4842, 0.9469], ["La", 0.3916, 0.0477, 0.9369], ["La", 0.5475, 0.3383, 0.6571], ["La", 0.4633, 0.6493, 0.6575], ["O", 0.1138, 0.7197, 0.6875], ["O", 0.9552, 0.3915, 0.6977], ["Al", 0.7312, 0.6575, 0.7065], ["La", 0.1477, 0.9593, 0.8746], ["O", 0.6425, 0.1464, 0.8966], ["La", 0.7571, 0.2019, 0.7912], ["O", 0.2437, 0.4652, 0.9132], ["O", 0.2001, 0.8574, 0.9622], ["O", 0.8977, 0.4495, 0.8088], ["La", 0.5389, 0.9832, 0.7262], ["O", 0.1184, 0.3657, 0.8035], ["O", 0.8755, 0.8255, 0.6976], ["O", 0.089, 0.1023, 0.8467], ["O", 0.346, 0.1712, 0.6327], ["O", 0.534, 0.0348, 0.631], ["O", 0.199, 0.64, 0.8166], ["O", 0.5667, 0.6224, 0.6969], ["La", 0.1505, 0.1481, 0.6611], ["O", 0.8427, 0.6664, 0.9601], ["La", 0.7646, 0.403, 0.7227], ["O", 0.7051, 0.9076, 0.7305], ["La", 0.1668, 0.594, 0.7261], ["O", 0.7582, 0.5393, 0.6841], ["O", 0.0348, 0.4933, 0.9583], ["La", 0.8005, 0.2922, 0.9325], ["O", 0.3084, 0.1793, 0.961], ["O", 0.8613, 0.1551, 0.962], ["O", 0.5173, 0.3419, 0.7279], ["O", 0.7382, 0.6216, 0.7422], ["Al", 0.4678, 0.2761, 0.7628], ["La", 0.3355, 0.7631, 0.863], ["O", 0.5082, 0.873, 0.6811], ["La", 0.1567, 0.325, 0.8697], ["O", 0.0579, 0.9313, 0.9183], ["La", 0.6282, 0.6433, 0.8638], ["O", 0.9776, 0.9734, 0.6335], ["O", 0.5255, 0.9741, 0.961], ["O", 0.9564, 0.5477, 0.628], ["O", 0.8559, 0.0399, 0.7956], ["O", 0.557, 0.9956, 0.7751], ["O", 0.3639, 0.3449, 0.7758], ["La", 0.3384, 0.9209, 0.6617], ["O", 0.2284, 0.0218, 0.6943], ["La", 0.327, 0.8665, 0.7946], ["La", 0.0457, 0.7076, 0.9296], ["O", 0.3412, 0.1091, 0.7476], ["O", 0.1605, 0.8526, 0.6299], ["O", 0.7154, 0.7064, 0.8072]]}, "structure_after_r2scan": {"lattice_angstrom": [[9.567, 5.524, 0.0], [-9.567, 5.524, 0.0], [0.0, 0.0, 47.382]], "sites_fractional": [["Ga", 0.9938, 0.5123, 0.5922], ["Ga", 0.1661, 0.8374, 0.592], ["Ga", 0.9929, 0.9975, 0.5951], ["Ga", 0.1666, 0.3371, 0.5945], ["Ga", 0.3221, 0.6665, 0.5921], ["Ga", 0.3288, 0.1654, 0.5964], ["Ga", 0.4981, 0.5048, 0.593], ["Ga", 0.6647, 0.8409, 0.5935], ["Ga", 0.501, 0.0045, 0.5932], ["Ga", 0.6615, 0.331, 0.5843], ["Ga", 0.8301, 0.6692, 0.5841], ["Ga", 0.841, 0.1809, 0.5938], ["N", 0.1605, 0.6714, 0.5772], ["N", 0.3345, 0.0057, 0.5792], ["N", 0.163, 0.166, 0.5807], ["N", 0.3321, 0.5022, 0.579], ["N", 0.4947, 0.834, 0.5792], ["N", 0.4948, 0.3341, 0.5795], ["N", 0.6644, 0.6728, 0.5785], ["N", 0.8327, 0.0076, 0.5797], ["N", 0.6696, 0.1692, 0.5779], ["N", 0.8251, 0.5001, 0.5761], ["N", 0.9974, 0.8359, 0.5779], ["N", 0.0041, 0.347, 0.5793], ["Ga", 0.1664, 0.6676, 0.5371], ["Ga", 0.3341, 0.0015, 0.5383], ["Ga", 0.1661, 0.1666, 0.5391], ["Ga", 0.3318, 0.4998, 0.5381], ["Ga", 0.4988, 0.8332, 0.5381], ["Ga", 0.4962, 0.3326, 0.5373], ["Ga", 0.6641, 0.6678, 0.5369], ["Ga", 0.8339, 0.0012, 0.5385], ["Ga", 0.6673, 0.1643, 0.5367], ["Ga", 0.8343, 0.4998, 0.5351], ["Ga", 0.0024, 0.8365, 0.5367], ["Ga", 0.0014, 0.3351, 0.5383], ["N", 0.0, 0.5, 0.5238], ["N", 0.1667, 0.8333, 0.5238], ["N", 0.0, 0.0, 0.5238], ["N", 0.1667, 0.3333, 0.5238], ["N", 0.3333, 0.6667, 0.5238], ["N", 0.3333, 0.1667, 0.5238], ["N", 0.5, 0.5, 0.5238], ["N", 0.6667, 0.8333, 0.5238], ["N", 0.5, 0.0, 0.5238], ["N", 0.6667, 0.3333, 0.5238], ["N", 0.8333, 0.6667, 0.5238], ["N", 0.8333, 0.1667, 0.5238], ["Ga", 0.0, 0.5, 0.4825], ["Ga", 0.1667, 0.8333, 0.4825], ["Ga", 0.0, 0.0, 0.4825], ["Ga", 0.1667, 0.3333, 0.4825], ["Ga", 0.3333, 0.6667, 0.4825], ["Ga", 0.3333, 0.1667, 0.4825], ["Ga", 0.5, 0.5, 0.4825], ["Ga", 0.6667, 0.8333, 0.4825], ["Ga", 0.5, 0.0, 0.4825], ["Ga", 0.6667, 0.3333, 0.4825], ["Ga", 0.8333, 0.6667, 0.4825], ["Ga", 0.8333, 0.1667, 0.4825], ["N", 0.1667, 0.6667, 0.469], ["N", 0.3333, 1.0, 0.469], ["N", 0.1667, 0.1667, 0.469], ["N", 0.3333, 0.5, 0.469], ["N", 0.5, 0.8333, 0.469], ["N", 0.5, 0.3333, 0.469], ["N", 0.6667, 0.6667, 0.469], ["N", 0.8333, 1.0, 0.469], ["N", 0.6667, 0.1667, 0.469], ["N", 0.8333, 0.5, 0.469], ["N", 0.0, 0.8333, 0.469], ["N", 1.0, 0.3333, 0.469], ["Ga", 0.1667, 0.6667, 0.4277], ["Ga", 0.3333, 1.0, 0.4277], ["Ga", 0.1667, 0.1667, 0.4277], ["Ga", 0.3333, 0.5, 0.4277], ["Ga", 0.5, 0.8333, 0.4277], ["Ga", 0.5, 0.3333, 0.4277], ["Ga", 0.6667, 0.6667, 0.4277], ["Ga", 0.8333, 1.0, 0.4277], ["Ga", 0.6667, 0.1667, 0.4277], ["Ga", 0.8333, 0.5, 0.4277], ["Ga", 0.0, 0.8333, 0.4277], ["Ga", 1.0, 0.3333, 0.4277], ["N", 0.0, 0.5, 0.4142], ["N", 0.1667, 0.8333, 0.4142], ["N", 0.0, 0.0, 0.4142], ["N", 0.1667, 0.3333, 0.4142], ["N", 0.3333, 0.6667, 0.4142], ["N", 0.3333, 0.1667, 0.4142], ["N", 0.5, 0.5, 0.4142], ["N", 0.6667, 0.8333, 0.4142], ["N", 0.5, 0.0, 0.4142], ["N", 0.6667, 0.3333, 0.4142], ["N", 0.8333, 0.6667, 0.4142], ["N", 0.8333, 0.1667, 0.4142], ["Ga", 0.0, 0.5, 0.3729], ["Ga", 0.1667, 0.8333, 0.3729], ["Ga", 0.0, 0.0, 0.3729], ["Ga", 0.1667, 0.3333, 0.3729], ["Ga", 0.3333, 0.6667, 0.3729], ["Ga", 0.3333, 0.1667, 0.3729], ["Ga", 0.5, 0.5, 0.3729], ["Ga", 0.6667, 0.8333, 0.3729], ["Ga", 0.5, 0.0, 0.3729], ["Ga", 0.6667, 0.3333, 0.3729], ["Ga", 0.8333, 0.6667, 0.3729], ["Ga", 0.8333, 0.1667, 0.3729], ["N", 0.1667, 0.6667, 0.3594], ["N", 0.3333, 1.0, 0.3594], ["N", 0.1667, 0.1667, 0.3594], ["N", 0.3333, 0.5, 0.3594], ["N", 0.5, 0.8333, 0.3594], ["N", 0.5, 0.3333, 0.3594], ["N", 0.6667, 0.6667, 0.3594], ["N", 0.8333, 1.0, 0.3594], ["N", 0.6667, 0.1667, 0.3594], ["N", 0.8333, 0.5, 0.3594], ["N", 0.0, 0.8333, 0.3594], ["N", 1.0, 0.3333, 0.3594], ["H", 0.3333, 1.0, 0.3379], ["H", 0.1667, 0.1667, 0.3379], ["H", 0.3333, 0.5, 0.3379], ["H", 0.5, 0.8333, 0.3379], ["H", 0.6667, 0.6667, 0.3379], ["H", 0.6667, 0.1667, 0.3379], ["H", 0.8333, 0.5, 0.3379], ["H", 0.0, 0.8333, 0.3379], ["H", 1.0, 0.3333, 0.3379], ["Ga", 0.0034, 0.496, 0.9981], ["Ga", 0.1746, 0.834, 0.0001], ["Ga", 0.0006, 0.9939, 0.0089], ["Ga", 0.1681, 0.3291, 0.0015], ["Ga", 0.3332, 0.659, 0.9989], ["Ga", 0.3356, 0.1678, 0.9989], ["Ga", 0.5039, 0.4976, 0.0028], ["Ga", 0.6687, 0.8278, 0.9994], ["Ga", 0.5052, 0.9976, 0.9979], ["Ga", 0.662, 0.3271, 0.9979], ["Ga", 0.8343, 0.662, 0.9989], ["Ga", 0.8369, 0.1642, 0.9984], ["N", 0.1686, 0.663, 0.013], ["N", 0.3403, 0.0028, 0.0131], ["N", 0.1672, 0.1626, 0.0145], ["N", 0.3347, 0.4958, 0.0144], ["N", 0.5007, 0.8275, 0.0123], ["N", 0.5003, 0.3291, 0.0144], ["N", 0.6727, 0.6663, 0.0147], ["N", 0.8331, 0.9961, 0.0137], ["N", 0.6706, 0.1634, 0.0127], ["N", 0.8353, 0.4953, 0.0117], ["N", 0.0019, 0.8272, 0.0139], ["N", 0.001, 0.3306, 0.0135], ["Ga", 0.1668, 0.6654, 0.0541], ["Ga", 0.3353, 0.0011, 0.054], ["Ga", 0.1693, 0.1686, 0.0559], ["Ga", 0.3338, 0.5005, 0.055], ["Ga", 0.4994, 0.8326, 0.0538], ["Ga", 0.5006, 0.3324, 0.0548], ["Ga", 0.6679, 0.6672, 0.0551], ["Ga", 0.8307, 0.9999, 0.0554], ["Ga", 0.6666, 0.1663, 0.0537], ["Ga", 0.8334, 0.4985, 0.0535], ["Ga", 0.9999, 0.8296, 0.0556], ["Ga", 0.9994, 0.3334, 0.0544], ["N", 0.0, 0.5, 0.0683], ["N", 0.1667, 0.8333, 0.0683], ["N", 0.0, 0.0, 0.0683], ["N", 0.1667, 0.3333, 0.0683], ["N", 0.3333, 0.6667, 0.0683], ["N", 0.3333, 0.1667, 0.0683], ["N", 0.5, 0.5, 0.0683], ["N", 0.6667, 0.8333, 0.0683], ["N", 0.5, 0.0, 0.0683], ["N", 0.6667, 0.3333, 0.0683], ["N", 0.8333, 0.6667, 0.0683], ["N", 0.8333, 0.1667, 0.0683], ["Ga", 0.0, 0.5, 0.1096], ["Ga", 0.1667, 0.8333, 0.1096], ["Ga", 0.0, 0.0, 0.1096], ["Ga", 0.1667, 0.3333, 0.1096], ["Ga", 0.3333, 0.6667, 0.1096], ["Ga", 0.3333, 0.1667, 0.1096], ["Ga", 0.5, 0.5, 0.1096], ["Ga", 0.6667, 0.8333, 0.1096], ["Ga", 0.5, 0.0, 0.1096], ["Ga", 0.6667, 0.3333, 0.1096], ["Ga", 0.8333, 0.6667, 0.1096], ["Ga", 0.8333, 0.1667, 0.1096], ["N", 0.1667, 0.6667, 0.1231], ["N", 0.3333, 1.0, 0.1231], ["N", 0.1667, 0.1667, 0.1231], ["N", 0.3333, 0.5, 0.1231], ["N", 0.5, 0.8333, 0.1231], ["N", 0.5, 0.3333, 0.1231], ["N", 0.6667, 0.6667, 0.1231], ["N", 0.8333, 1.0, 0.1231], ["N", 0.6667, 0.1667, 0.1231], ["N", 0.8333, 0.5, 0.1231], ["N", 0.0, 0.8333, 0.1231], ["N", 1.0, 0.3333, 0.1231], ["Ga", 0.1667, 0.6667, 0.1644], ["Ga", 0.3333, 1.0, 0.1644], ["Ga", 0.1667, 0.1667, 0.1644], ["Ga", 0.3333, 0.5, 0.1644], ["Ga", 0.5, 0.8333, 0.1644], ["Ga", 0.5, 0.3333, 0.1644], ["Ga", 0.6667, 0.6667, 0.1644], ["Ga", 0.8333, 1.0, 0.1644], ["Ga", 0.6667, 0.1667, 0.1644], ["Ga", 0.8333, 0.5, 0.1644], ["Ga", 0.0, 0.8333, 0.1644], ["Ga", 1.0, 0.3333, 0.1644], ["N", 0.0, 0.5, 0.1779], ["N", 0.1667, 0.8333, 0.1779], ["N", 0.0, 0.0, 0.1779], ["N", 0.1667, 0.3333, 0.1779], ["N", 0.3333, 0.6667, 0.1779], ["N", 0.3333, 0.1667, 0.1779], ["N", 0.5, 0.5, 0.1779], ["N", 0.6667, 0.8333, 0.1779], ["N", 0.5, 0.0, 0.1779], ["N", 0.6667, 0.3333, 0.1779], ["N", 0.8333, 0.6667, 0.1779], ["N", 0.8333, 0.1667, 0.1779], ["Ga", 0.0, 0.5, 0.2193], ["Ga", 0.1667, 0.8333, 0.2193], ["Ga", 0.0, 0.0, 0.2193], ["Ga", 0.1667, 0.3333, 0.2193], ["Ga", 0.3333, 0.6667, 0.2193], ["Ga", 0.3333, 0.1667, 0.2193], ["Ga", 0.5, 0.5, 0.2193], ["Ga", 0.6667, 0.8333, 0.2193], ["Ga", 0.5, 0.0, 0.2193], ["Ga", 0.6667, 0.3333, 0.2193], ["Ga", 0.8333, 0.6667, 0.2193], ["Ga", 0.8333, 0.1667, 0.2193], ["N", 0.1667, 0.6667, 0.2328], ["N", 0.3333, 1.0, 0.2328], ["N", 0.1667, 0.1667, 0.2328], ["N", 0.3333, 0.5, 0.2328], ["N", 0.5, 0.8333, 0.2328], ["N", 0.5, 0.3333, 0.2328], ["N", 0.6667, 0.6667, 0.2328], ["N", 0.8333, 1.0, 0.2328], ["N", 0.6667, 0.1667, 0.2328], ["N", 0.8333, 0.5, 0.2328], ["N", 0.0, 0.8333, 0.2328], ["N", 1.0, 0.3333, 0.2328], ["H", 0.3333, 1.0, 0.2543], ["H", 0.1667, 0.1667, 0.2543], ["H", 0.3333, 0.5, 0.2543], ["H", 0.5, 0.8333, 0.2543], ["H", 0.6667, 0.6667, 0.2543], ["H", 0.6667, 0.1667, 0.2543], ["H", 0.8333, 0.5, 0.2543], ["H", 0.0, 0.8333, 0.2543], ["H", 1.0, 0.3333, 0.2543], ["La", 0.7955, 0.5891, 0.7838], ["La", 0.379, 0.4819, 0.7263], ["O", 0.6191, 0.3302, 0.7752], ["La", 0.1166, 0.2015, 0.7775], ["O", 0.3114, 0.9559, 0.8456], ["La", 0.0711, 0.4647, 0.6558], ["O", 0.3011, 0.8079, 0.9115], ["O", 0.3195, 0.6225, 0.96], ["O", 0.8605, 0.7871, 0.8575], ["La", 0.9577, 0.7342, 0.6581], ["O", 0.8593, 0.4799, 0.9069], ["O", 0.6208, 0.4466, 0.8596], ["La", 0.8681, 0.538, 0.8619], ["O", 0.3242, 0.1887, 0.8966], ["O", 0.7907, 0.2149, 0.7404], ["O", 0.2766, 0.6463, 0.6294], ["O", 0.0232, 0.8258, 0.7868], ["O", 0.1022, 0.3333, 0.7402], ["O", 0.5927, 0.6218, 0.9147], ["O", 0.2692, 0.8403, 0.7439], ["O", 0.073, 0.7298, 0.8776], ["La", 0.7115, 0.0373, 0.6584], ["O", 0.8565, 0.219, 0.6316], ["O", 0.9185, 0.142, 0.8934], ["La", 0.073, 0.8676, 0.7368], ["O", 0.3904, 0.6539, 0.757], ["La", 0.0057, 0.1051, 0.9339], ["O", 0.5427, 0.8217, 0.8803], ["O", 0.6804, 0.8121, 0.9607], ["O", 0.655, 0.8461, 0.6318], ["La", 0.3485, 0.5558, 0.8035], ["La", 0.4955, 0.8034, 0.9298], ["La", 0.6218, 0.8386, 0.7786], ["O", 0.3178, 0.291, 0.6902], ["La", 0.4929, 0.2055, 0.8615], ["O", 0.5313, 0.5124, 0.9651], ["La", 0.7057, 0.0391, 0.8637], ["O", 0.487, 0.1466, 0.6951], ["O", 0.5206, 0.518, 0.6309], ["Al", 0.9436, 0.2585, 0.7205], ["O", 0.9166, 0.1155, 0.698], ["Al", 0.8483, 0.9629, 0.7202], ["O", 0.1684, 0.3261, 0.9627], ["Al", 0.0449, 0.4833, 0.8171], ["O", 0.4561, 0.7914, 0.8171], ["O", 0.26, 0.5462, 0.6908], ["Al", 0.673, 0.6556, 0.9482], ["O", 0.0554, 0.4779, 0.8544], ["Al", 0.3503, 0.1707, 0.7117], ["O", 0.9417, 0.589, 0.7444], ["La", 0.9152, 0.9112, 0.8165], ["O", 0.6366, 0.3031, 0.9603], ["La", 0.3863, 0.3775, 0.9291], ["O", 0.9572, 0.0044, 0.7502], ["O", 0.6647, 0.1853, 0.8383], ["O", 0.3504, 0.5178, 0.8525], ["O", 0.1619, 0.3328, 0.6331], ["Al", 0.1686, 0.472, 0.9466], ["La", 0.3497, 0.0268, 0.9334], ["La", 0.5217, 0.3755, 0.6645], ["La", 0.4542, 0.6741, 0.6585], ["O", 0.1075, 0.7192, 0.6869], ["O", 0.9482, 0.3917, 0.6992], ["Al", 0.7173, 0.6575, 0.7069], ["La", 0.1158, 0.9539, 0.8716], ["O", 0.5908, 0.1244, 0.8967], ["La", 0.7422, 0.2106, 0.7924], ["O", 0.1977, 0.4223, 0.9128], ["O", 0.1791, 0.8469, 0.9626], ["O", 0.8802, 0.4572, 0.8097], ["La", 0.5082, 0.9792, 0.7273], ["O", 0.0931, 0.3598, 0.8065], ["O", 0.86, 0.8292, 0.7007], ["O", 0.1028, 0.1167, 0.8361], ["O", 0.3392, 0.1754, 0.6353], ["O", 0.5281, 0.0366, 0.6308], ["O", 0.1832, 0.6437, 0.8075], ["O", 0.5517, 0.594, 0.6917], ["La", 0.1224, 0.144, 0.6623], ["O", 0.8314, 0.6697, 0.9597], ["La", 0.7516, 0.3991, 0.7235], ["O", 0.6765, 0.9072, 0.7294], ["La", 0.1512, 0.6053, 0.7274], ["O", 0.7585, 0.5459, 0.6857], ["O", 0.024, 0.4889, 0.9583], ["La", 0.7685, 0.2718, 0.9303], ["O", 0.3152, 0.1818, 0.9609], ["O", 0.8559, 0.1517, 0.9602], ["O", 0.5001, 0.3432, 0.7265], ["O", 0.6997, 0.6226, 0.7428], ["Al", 0.4553, 0.2883, 0.762], ["La", 0.2888, 0.7331, 0.8644], ["O", 0.491, 0.8839, 0.6812], ["La", 0.1309, 0.3211, 0.864], ["O", 0.0629, 0.9399, 0.9186], ["La", 0.603, 0.646, 0.8631], ["O", 0.9725, 0.9635, 0.6331], ["O", 0.5066, 0.9822, 0.9594], ["O", 0.9509, 0.5485, 0.628], ["O", 0.7908, 0.0297, 0.8089], ["O", 0.5368, 0.0062, 0.7757], ["O", 0.3625, 0.3666, 0.7762], ["La", 0.3321, 0.9495, 0.6619], ["O", 0.1982, 0.0194, 0.6957], ["La", 0.3113, 0.8778, 0.7965], ["La", 0.0277, 0.6961, 0.9287], ["O", 0.3069, 0.1246, 0.7497], ["O", 0.1565, 0.8505, 0.6296], ["O", 0.6805, 0.6993, 0.8072]]}, "definitions": "The barrier for holes is the channel's valence edge less the insulator's, and that for electrons is the insulator's conduction edge less the channel's. By our own rule, the glass's valence edge passes over one filled level for every 20 anions, which in oxides usually puts it 0.2 to 0.7 eV under the highest, and with nitrogen can put it further. Its conduction edge passes over up to as many empty levels that are spread over fewer than ten atoms.", "run_times": ["r²SCAN and HSE06 on the channel's crystal (4 atoms): 11 s on 16 vCPUs (Intel Xeon).", "melt, quench and vibrations of the glass with PET-MAD, 6 runs (100 atoms): 1,351 to 2,062 s each on 4 vCPUs (AMD EPYC).", "r²SCAN relaxation of the glass in the DFT code, 6 runs (100 atoms): 191 to 629 s each on 16 vCPUs (AMD EPYC, Intel Xeon).", "levels of the glass in the DFT code, once with HSE06 and twice with dielectric-dependent PBE0, 6 runs (100 atoms): 270 to 634 s each on 16 vCPUs (AMD EPYC, Intel Xeon).", "melt and quench of the insulator on the channel with PET-MAD, 10 runs (277 atoms): 953 to 3,309 s each on 16 vCPUs (AMD EPYC, Intel Xeon).", "r²SCAN relaxation of the stack in the DFT code, 10 runs (367 atoms): 498 to 1,137 s each on 16 vCPUs (AMD EPYC, Intel Xeon)."]}